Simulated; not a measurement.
{"formula": "Ti4C2SbSe", "space_group": "P-6m2", "property": "relaxed structure and formation energy", "method": {"name": "r²SCAN", "program": "dft", "known_error": "On compounds other than oxides and halides in our tests, it missed measured formation enthalpies by 0.06 eV per atom and volumes by 1.6% on average. Its competing phases and elements may have used any of our builds. Put on one zero, their energies agreed within 0.13 meV per atom in nine of ten, but about one magnetic run in fifty ended in another state."}, "notes": ["A learned potential took the relaxation's first steps, and DFT finished it. No distortion of lower symmetry was looked for, except any that an order of spins or orbitals brings, so the crystal may be unstable against one.", "The values with spin–orbit coupling rest on a further run, with no atom moved. All the others leave it out.", "The hull is built from a list of measured and predicted phases of these elements, in the same method. Most of those were relaxed by a learned potential and then loosely by DFT, which in a few left the potential's cell as it was.", "In our tests the cohesive energies of 22 transition metals missed by 0.4 eV per atom on average, and a compound carries its elements' errors in proportion.", "The states at the Fermi level are averaged over about 0.1 eV.", "A label such as Ti1 counts that element's sites, in the structure's order.", "Our list of phases has no other structure of this formula, so none was compared."], "structure": {"cell": {"a": 3.252, "c": 12.382}, "sites": [["Ti", "2g", 0, 0, 0.3525], ["Ti", "2h", "1/3", "2/3", 0.1772], ["C", "2i", "2/3", "1/3", 0.2638], ["Sb", "1a", 0, 0, 0], ["Se", "1d", "1/3", "2/3", 0.5]], "relaxed_in": "r²SCAN", "before_relaxation": {"source": "a calculated one from the Open Quantum Materials Database", "space_group": "P-6m2", "cell": {"a": 3.253, "c": 12.453}, "sites": [["Ti", "2g", 0, 0, 0.3527], ["Ti", "2h", "1/3", "2/3", 0.1784], ["C", "2i", "2/3", "1/3", 0.2641], ["Sb", "1a", 0, 0, 0], ["Se", "1d", "1/3", "2/3", 0.5]]}}, "values": {"formation_energy_eV_per_atom": -0.994, "energy_above_hull_meV_per_atom": 7, "cohesive_energy_eV_per_atom": 5.87, "band_gap_eV": 0.0, "states_at_fermi_level_per_eV_per_atom": 0.45, "unenhanced_sommerfeld_coefficient_mJ_per_K2_per_mol_of_atoms": 1.06, "density_g_per_cm3": 6.09, "volume_Å3_per_atom": 14.18, "magnetic_order": "none", "formation_energy_with_spin_orbit_eV_per_atom": -0.993, "band_gap_with_spin_orbit_eV": 0.0, "states_at_fermi_level_with_spin_orbit_per_eV_per_atom": 0.45, "dimensions_of_bonding": 3, "is_polar": false, "nearest_neighbours_Å": {"Ti–C": 2.16, "Ti–Se": 2.62, "Ti–Sb": 2.89}, "neighbours": {"Ti1": "3 C at 2.18 Å, 3 Se at 2.62 Å and 9 Ti (3 at 2.87 and 6 at 3.25 Å) [TiC₃Se₃ octahedron, angles 77 to 97°]", "Ti2": "3 C at 2.16 Å, 9 Ti (3 at 2.87 and 6 at 3.25 Å) and 3 Sb at 2.89 Å", "C": "6 Ti (3 at 2.16 and 3 at 2.18 Å)", "Sb": "6 Ti at 2.89 Å and 6 Sb at 3.25 Å [anticuboctahedron]", "Se": "6 Ti at 2.62 Å"}, "lowest_mixture_of_other_formulas": [{"formula": "Ti2CSe", "space_group": "P6_3/mmc", "share_of_atoms": 0.5, "formation_energy_eV_per_atom": -1.22, "structure_is_by_analogy": true}, {"formula": "Ti3C2Sb", "space_group": "P6_3/mmc", "share_of_atoms": 0.375, "formation_energy_eV_per_atom": -0.852, "structure_is_from": "OQMD"}, {"formula": "TiSb", "space_group": "P6_3/mmc", "share_of_atoms": 0.125, "formation_energy_eV_per_atom": -0.567, "structure_is_from": "the Materials Project"}], "energy_above_that_mixture_meV_per_atom": 7}, "notes_on_the_results": {"notes": ["Through its 3 C and 3 Se, Ti1 shares a face with 1 Ti, edges with 9 Ti, and corners with 9 Ti (Ti–C/Se–Ti 138 to 179°). Through its 3 C, Ti2 shares edges with 3 Ti, and corners with 9 Ti (Ti–C–Ti 98 to 179°). That count leaves out Sb.", "The formation energy is relative to ω-Ti (lower in r²SCAN than its usual form), graphite, rhombohedral Sb and trigonal Se.", "No lower state came from starting with parallel or opposed spins."]}, "run_times": {"relaxation_and_ground_state": ["The learned potential PET-MAD, first guess at the structure, which DFT may not use (8 atoms): 13 s on 4 vCPUs (AMD EPYC).", "r²SCAN single point, 11 runs (8 atoms): from 7 s (363 k-points, light settings) to 15 s (900 k-points) on 4 vCPUs (AMD EPYC), summing to 2.1 min.", "r²SCAN single point, 2 runs (16 atoms, spin-polarised, light settings): 12 s (216 k-points) and 14 s (288 k-points) on 16 vCPUs (AMD EPYC).", "r²SCAN relaxation (8 atoms, 432 k-points, 7 steps): 19 s on 4 vCPUs (AMD EPYC).", "r²SCAN single point with band energies (8 atoms, 576 k-points, bands at 184 k-points): 25 s on 4 vCPUs (AMD EPYC).", "r²SCAN single point with density of states (8 atoms, 243 k-points, 1,944-point k-mesh for the density of states): 16 s on 4 vCPUs (AMD EPYC).", "r²SCAN+SOC single point with density of states (8 atoms, 243 k-points, 1,944-point k-mesh for the density of states): 19 s on 16 vCPUs (AMD EPYC).", "Together these used 25 vCPU-minutes."]}}